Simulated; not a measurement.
{"formula": "Ba6UO8", "space_group": "Fm-3m", "property": "optical response and colour of a metal", "method": {"name": "r²SCAN+U (U = 1 eV on uranium)", "program": "dft", "known_error": "In our tests on 21 metals, its reflectance near 633 nm missed the measured one by 4 percentage points in the median, but by 19 to 28 in copper, TiN and AuAl₂, and in an earlier test by 38 in VN."}, "notes": ["The spectrum is that of independent particles, without local fields or spin–orbit coupling. The free electrons' damping isn't calculated, but taken as 0.1 eV. The transitions between bands are smeared by 0.1 eV, and their lifetimes, which would smooth peaks and dips, are left out.", "A reflectance is a flat surface's at normal incidence, and the colour is that of its mirror reflection in daylight. They and ε are means over polarisations. The film is free-standing and has that mean ε, and the sunlight is AM1.5G. The sphere is far smaller than the wavelength, and a value for a range is a mean over photon energy. The dip is the lowest clear local minimum from 390 to 750 nm, and its place is only rough.", "The remaining notes are on the crystal's structure and ground state.", "The ground state's moments on uranium are the spins alone, without the orbital moments that spin–orbit coupling brings. The real moments on uranium, and their order, may be quite different, or they may vanish.", "r²SCAN+U can choose the wrong magnetic order, or give one to a crystal that really has none."], "caution": "Some of these results are doubtful; see the notes after them.", "structure": {"cell": {"a": 10.952}, "sites": [["Ba", "24d", 0, 0.25, 0.25], ["U", "4a", 0, 0, 0], ["O", "8c", 0.25, 0.25, 0.25], ["O", "24e", 0.1986, 0, 0]], "relaxed_in": "r²SCAN+U (U = 1 eV on uranium)", "starting_structure": "a guess, made by putting other elements into another crystal's structure, and relaxing or resizing it with learned potentials"}, "values": {"unscreened_plasma_energy_of_free_electrons_eV": null, "lowest_plasmon_eV": null, "interband_onset_eV": 0.33, "reflectance_percent": {"450 nm": 8, "550 nm": 8, "633 nm": 4, "650 nm": 7}, "permittivity_at_633_nm": {"ε1": 1.8, "ε2": 0.89}, "dip_in_reflectance": {"wavelength_nm": 620, "reflectance_percent": 4}, "interband_ε2": {"0.5 eV": 7.5, "0.75 eV": 7.0, "1 eV": 1.4, "1.25 eV": 0.79, "1.5 eV": 1.9, "2 eV": 0.57, "3 eV": 0.25, "5 eV": 1.4}, "colour_CIELAB": {"L*": 33, "a*": -9, "b*": -3, "C*": 10}, "sunlight_absorbed_by_an_opaque_piece_percent": 87, "daylight_through_a_10_nm_film_percent": 93, "absorption_of_a_small_sphere_in_water_um2_per_um3": {"400 to 700 nm": 3.9, "700 to 1350 nm": 6.1}, "mean_interband_ε2_from_800_to_2500_nm": 3.7}, "ground_state": {"method": "r²SCAN+U", "program": "dft", "energy_above_hull_meV_per_atom": 17, "magnetic_order": "ferromagnetic"}, "notes_on_the_results": {"notes": ["In this method it is a semimetal, whose few free carriers depend on how the Fermi level is smeared. Their plasma energy comes out about 1.0 eV, which is too rough to count as a value, and the plasmon gets none either.", "Up to 8 eV, the mean ε₂ of the transitions between bands has local peaks of 10 at 0.6 eV, 2.5 at 1.7 eV, 0.91 at 2.5 eV and 2.5 at 5.6 eV. It first reaches 1 at 0.33 eV.", "Between 0.5 and 5 eV, a small sphere of it in water absorbs with its most prominent peak at 0.86 eV, where its cross-section for each volume is 17 μm² per μm³ and ε is −0.97 + 3.5i. The sphere's plasmon needs ε₁ near −3.5 and a small ε₂.", "These are the figures of the magnetic order that is given, and can change much with that order. The plasma energy and colour can be far off if the moments are false. Correlation, which makes the electrons of a narrow f band heavier, is left out, so the real plasma energies are probably lower. r²SCAN+U misplaces the f levels of uranium, so the transitions from or to them are unreliable.", "The remaining notes are on the crystal's structure and ground state.", "The crystal comes out as a metal with its U, which suits insulators: a U favours moments, and an order of charges or orbitals that would open a gap can be missed."]}, "run_times": {"this_property": ["r²SCAN+U single point with independent-particle optics (15 atoms, 432 k-points, 135 empty bands, k·p interpolation between the k-points, spin-polarised): 20 min on 16 vCPUs (Intel Xeon)."]}}